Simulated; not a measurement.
{"formula": "La5BiS4", "space_group": "C2/m", "property": "Bader charges", "method": {"name": "r²SCAN+rVV10, with Bader's analysis of the density", "program": "our DFT code", "known_error": "In our tests on over 100 crystals, our DFT code's and VASP's mean charges of an element differed by 0.01 e in the median, and by about 0.3 e at most, in perchlorates, where our DFT code's match a calculation with all the electrons."}, "notes": ["A Bader charge is not an oxidation state: in a salt it's usually smaller, and in an alloy it also counts how the atoms share the space.", "Our own script averages the atoms' charges, and gives any maximum of the density on a bond between two like atoms of a non-metal or metalloid to those atoms.", "Electrons between the atoms, as in an electride, count as an atom's unless the density has a maximum there.", "The values leave out spin–orbit coupling."], "values": {"mean_charges_e": {"La": 1.56, "Bi": -1.56, "S": -1.56}, "mean_basin_volumes_Å3": {"La": 23.3, "Bi": 41.2, "S": 28.9}}, "structure": {"cell": {"a": 14.065, "b": 4.266, "c": 10.443, "beta": 119.32}, "sites": [["La", "2a", 0, 0, 0], ["La", "4i", 0.2069, 0, 0.8176], ["La", "4i", 0.39, 0, 0.6125], ["Bi", "2c", 0, 0, 0.5], ["S", "4i", 0.2044, 0, 0.2924], ["S", "4i", 0.4062, 0, 0.1034]], "relaxed_in": "r²SCAN+rVV10", "starting_structure": "a calculated one from the Alexandria database"}, "ground_state": {"method": "r²SCAN+rVV10", "program": "our DFT code", "energy_above_hull_meV_per_atom": 59, "magnetic_order": "none"}, "run_times": {"this_property": ["Our DFT code, r²SCAN+rVV10 single point with Bader charges (10 atoms, 400 k-points): 27 s on 16 vCPUs (Intel Xeon)."]}}